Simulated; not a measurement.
{"formula": "C16H8Cl2N2O2S2", "space_group": "P-1", "property": "Bader charges", "method": {"name": "r²SCAN+rVV10, with Bader's analysis of the density", "program": "our DFT code", "known_error": "In our tests on over 100 crystals, our DFT code's and VASP's mean charges of an element differed by 0.01 e in the median, and by about 0.3 e at most, in perchlorates, where our DFT code's match a calculation with all the electrons."}, "notes": ["Sites are numbered by element in the order of the structure's list, and are given only where an element's atoms differ by 0.05 e or more.", "A Bader charge is not an oxidation state: in a salt it's usually smaller, and in an alloy it also counts how the atoms share the space.", "Our own script averages the atoms' charges, and gives any maximum of the density on a bond between two like atoms of a non-metal or metalloid to those atoms."], "caution": "The crystal's structure or ground state is in some doubt; see the notes after the results.", "values": {"mean_charges_e": {"C": 0.22, "H": 0.2, "O": -1.22, "N": -1.37, "S": 0.32, "Cl": -0.26}, "charges_of_unlike_sites_e": {"C1": 0.0, "C2": 0.03, "C3": -0.18, "C4": 0.45, "C5": 0.03, "C6": 0.05, "C7": -0.13, "C8": 1.49, "H1": 0.09, "H2": 0.09, "H3": 0.09, "H4": 0.52}, "mean_basin_volumes_Å3": {"C": 9.2, "H": 5.4, "O": 15.8, "N": 13.1, "S": 22.9, "Cl": 29.6}}, "structure": {"cell": {"a": 4.553, "b": 7.791, "c": 10.322, "alpha": 92.57, "beta": 100.22, "gamma": 94.64}, "sites": [["C", "2i", 0.0189, 0.036, 0.2456], ["C", "2i", 0.072, 0.6288, 0.6754], ["C", "2i", 0.0968, 0.3441, 0.2262], ["C", "2i", 0.1409, 0.1761, 0.1869], ["C", "2i", 0.1437, 0.9376, 0.6552], ["C", "2i", 0.1856, 0.7694, 0.6164], ["C", "2i", 0.4289, 0.4461, 0.039], ["C", "2i", 0.4441, 0.2596, 0.0207], ["H", "2i", 0.0564, 0.9063, 0.2137], ["H", "2i", 0.109, 0.4991, 0.6439], ["H", "2i", 0.2368, 0.045, 0.6082], ["H", "2i", 0.3456, 0.0185, 0.0725], ["O", "2i", 0.4122, 0.797, 0.0617], ["N", "2i", 0.3069, 0.1454, 0.09], ["S", "2i", 0.2451, 0.5295, 0.1618], ["Cl", "2i", 0.3776, 0.7338, 0.488]], "relaxed_in": "r²SCAN+rVV10", "starting_structure": "a measured one from the Crystallography Open Database"}, "ground_state": {"method": "r²SCAN+rVV10", "program": "our DFT code", "energy_above_hull_meV_per_atom": 279, "magnetic_order": "none"}, "notes_on_the_results": {"notes": ["The remaining notes are on the crystal's structure and ground state.", "In our tests on crystals of molecules, so narrow a gap in r²SCAN+rVV10 was typically 25 to 40% narrower than HSE06's, which may itself be too narrow."]}, "run_times": {"this_property": ["Our DFT code, r²SCAN+rVV10 single point with Bader charges (32 atoms, 120 k-points): 27 s on 16 vCPUs (AMD EPYC)."]}}